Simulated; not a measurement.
{"formula": "Rb4La3YS8", "space_group": "R-3m", "property": "refractive index and optical absorption", "method": {"name": "r²SCAN+rVV10 by independent particles, moved to HSE06's gap, without excitons, local fields, phonons or spin–orbit coupling", "program": "dft", "known_error": "In our tests on 54 crystals with direct gaps over 1.2 eV, it missed the refractive index measured below the gap by 3% on average, while Abbe numbers were about a quarter too high, and absorption near the edge was often only half the measured."}, "notes": ["r²SCAN+rVV10 misplaces the f levels of La, so the transitions from or to them are unreliable.", "The onsets share the error of HSE06's gap. In our tests on 150 semiconductors to which it gave 1 to 4 eV, HSE06 missed the measured gap by 0.3 eV on average, and was up to about 1 eV too narrow in ionic ones.", "The remaining notes are on the crystal's structure and ground state.", "The gap in r²SCAN+rVV10 is typically 20 to 30% too narrow, by our tests."], "structure": {"cell": {"a": 8.466, "c": 22.824}, "sites": [["Rb", "3a", 0, 0, 0], ["Rb", "9e", 0.5, 0, 0], ["La", "9d", 0.5, 0, 0.5], ["Y", "3b", 0, 0, 0.5], ["S", "6c", 0, 0, 0.2342], ["S", "18h", 0.1611, 0.8389, 0.566]], "relaxed_in": "r²SCAN+rVV10", "starting_structure": "a calculated one from the Alexandria database"}, "values": {"refractive_index_at_long_wavelengths": 2.13, "electronic_permittivity": 4.53, "refractive_index_at_589_nm": 2.23, "refractive_index_at_589_nm_by_polarisation": {"across c": 2.27, "along c": 2.15}, "birefringence_at_long_wavelengths": 0.099, "birefringence_at_589_nm": 0.123, "abbe_number": 15, "onset_of_direct_absorption_at_1_per_μm_eV": 3.61, "onset_above_band_gap_eV": 0.25, "onset_of_direct_absorption_at_10_per_μm_eV": 3.83, "direct_absorption_at_589_nm_per_μm": 0, "efficiency_of_an_ideal_solar_cell_0.5_μm_thick_by_direct_absorption_percent": 0.8}, "ground_state": {"method": "r²SCAN+rVV10", "program": "dft", "energy_above_hull_meV_per_atom": 8, "magnetic_order": "none"}, "notes_on_the_results": {"notes": ["Every transition is moved up by 0.56 eV, which makes the least direct gap 3.36 eV, as in HSE06. That is also its band gap. The calculated cell is nearly 4 copies of a smaller one, whose bands it folds together, so the least direct gap here may be an indirect gap of that smaller cell.", "The transition across r²SCAN+rVV10's least direct gap, at Γ in this cell's folded zone, is weak: its Kane energy 2|p|²/m is 0.01 eV, as a mean over polarisations (0.02 across c and 0.00 along c). That is summed over the 2 transitions within about 0.03 eV of the lowest. The first transition at that point whose mean Kane energy is 1 eV or more lies 0.25 eV higher.", "The polarisations' onsets lie close together: their spread, from where one reaches 1 per μm to where all do, is 0.06 eV.", "Up to 10 eV, the mean ε₂, smoothed by 0.1 eV, has peaks of 4.6 at 4.5 eV, 5.7 at 5.2 eV and 6.7 at 7.9 eV."]}, "run_times": {"this_property": ["HSE06 single point with band energies (16 atoms, 25 k-points, bands at 4 k-points): 25 s on 16 vCPUs (AMD EPYC).", "r²SCAN+rVV10 single point with independent-particle optics (16 atoms, 50 k-points, 188 bands, k·p interpolation between the k-points): 2.4 min on 4 vCPUs (Intel Xeon).", "r²SCAN+rVV10 single point with independent-particle optics (16 atoms, 50 k-points, 1 k-point for the optics, 76 empty bands): 45 s on 4 vCPUs (Intel Xeon).", "Together these used 19 vCPU-minutes."]}}